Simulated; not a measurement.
{"formula": "BaZrS3", "space_group": "Pnma", "property": "point defect", "of": {"defect": "Zr vacancy"}, "method": {"name": "r²SCAN+rVV10 supercell at one k-point, searched from several starting structures in PBEsol, corrected for its size, and set against HSE06's band edges", "program": "VASP 6.6.1, with our DFT code for the band edges and the permittivity, and pydefect 0.10.1 for the correction", "known_error": "This sort of defect wasn't checked systematically, but donors' levels deeper than 0.1 eV were 0.4 eV from measured ones on average, and anion vacancies' 0.6 eV; formation energies were 0.5 eV off for Schottky and Frenkel pairs, nearly all in halides, and a like calculation of neutral oxygen vacancies was 0.8 eV off."}, "notes": ["Charges from +4 to −4 were calculated, in a supercell of 60 atoms whose images lie 10.0 Å apart. There, at one mean-value k-point, away from Γ, VASP relaxed 68 defect structures with PBEsol, and then, with r²SCAN+rVV10, the best at each charge that the defect held. A relaxation stops, often at its first step in the second functional, once it is predicted to gain under 4 meV more in the first or 8 meV in the second, and that gain is counted. One that runs out of steps may have up to 50 meV left. The size correction (after Kumagai and Oba) uses a static permittivity of 59 to 66 by axis.", "The remaining notes are on the crystal's structure and ground state.", "The gap in r²SCAN+rVV10 is typically 20 to 30% too narrow, by our tests."], "caution": "Some of these results are doubtful; see the notes after them.", "values": {"stable_charges": null, "transition_levels": null, "formation_energy_with_fermi_level_at_valence_band_top_eV": null, "formation_energy_with_fermi_level_in_mid_gap_eV": null}, "structure": {"cell": {"a": 7.098, "b": 9.993, "c": 7.011}, "sites": [["Ba", "4c", 0.0467, 0.25, 0.4902], ["Zr", "4a", 0, 0, 0], ["S", "4c", 0.4951, 0.25, 0.5633], ["S", "8d", 0.2105, 0.533, 0.7105]], "relaxed_in": "r²SCAN+rVV10", "starting_structure": "a calculated one from the Materials Project"}, "ground_state": {"method": "r²SCAN+rVV10", "program": "our DFT code", "energy_above_hull_meV_per_atom": 0, "magnetic_order": "none"}, "notes_on_the_results": {"notes": ["The band edges are HSE06's, by our DFT code, 1.8 eV apart. Aligned by the mean electrostatic potential, HSE06's valence-band top lies 0.35 eV below r²SCAN+rVV10's, and its conduction-band bottom 0.13 eV above r²SCAN+rVV10's, whose gap is 1.33 eV with the supercell's settings. Unless it is said below, a deep level stays put while those edges move, so its depth changes by that edge's shift.", "The defect's levels aren't settled, since at a charge of +4 the whole cell rearranged. Started from the same rearrangement, the perfect supercell gains nothing that matters in PBEsol, so the rearrangement is the defect's own, and reaches too far for this cell.", "The study goes on without counting those runs of the defect, so none of the numbers below is settled. As the Fermi level rises through the gap, the defect's charge goes from +2 to 0, then −4. (+2/0) lies 0.89 eV above the valence-band top and 0.92 eV below the conduction-band bottom. It takes more than one electron at once (negative U), and there the charge +1 lies 0.27 eV higher. (0/−4) isn't settled: at a charge of −3, the search for a trapped hole found only one that has at most a quarter of its orbital on any one atom, and whose depth this method can't give. Such a carrier can still be a small polaron that one atom shares with its neighbours. By r²SCAN or r²SCAN+rVV10, with the self-interaction taken out, most that we examined had over two thirds of their orbital on seven atoms. Whatever that state's energy, the charges −2 and −4 cross 1.31 eV above the valence-band top and 0.49 eV below the conduction-band bottom. The charge of 0 may not be stable at all, since the state at a charge of −3 may lie lower.", "At a charge of −4, its 6 nearest S (at first 2.54 Å away) move about 0.05 Å outwards. At a charge of 0, one S atom nearby moves 2.1 Å towards the site, and then has 2 S at 2.09 Å. At a charge of +2, one S atom nearby moves 2.9 Å, into the empty site, and then has 3 S at 2.07 Å.", "Formation energy, not settled: 1.83 eV with the Fermi level in mid-gap (0.05 eV at the valence-band top and 0.15 eV at the conduction-band bottom), under the conditions of growth that favour the defect most, with a chemical potential, counted from the element at 0 K, of −5.53 eV for Zr, in equilibrium with solid BaS₃ from the Materials Project. Under the conditions that favour it least, it costs 3.76 eV more.", "At a charge of +1 the defect can capture a hole from the valence-band top, which frees 1.16 eV. Its luminescence isn't settled, since its levels aren't, so these numbers are only for information. The atoms then rearrange, by 21.8 amu^½ Å in mass-weighted distance, and give 1.03 eV to phonons, so the emission peaks at 0.13 eV. Of that relaxation, 0.15 eV is the correction for the cell's size, mostly for the ions' polarisation beyond it. The motion and its forces are only those within the cell. An atom moves by 1.5 Å or more, so that distance is too long if a like site lies nearer. By the forces that set off that motion, the phonons' mean energy is 8 meV, and so the Huang–Rhys factor is 123. That makes the band 0.22 eV wide at half its height in the cold, and 0.55 eV at 300 K. The two states' parabolas cross 0.00 eV up, which is the classical barrier to capture without light. Any error in HSE06's gap passes into these energies. This capture is at the level (+2/+1), 1.16 eV above the valence-band top and 0.65 eV below the conduction-band bottom. That isn't among the levels above, since the state at a charge of +1 misses being stable by 0.27 eV where it comes nearest. In that state, with one unpaired electron and 61% of the atoms' spin on two S, one S atom nearby moves 1.9 Å, and then has 2 S at 2.00 to 2.02 Å.", "At a charge of +4 at least one starting structure didn't settle, or rearranged the whole cell, and is left out. At a charge of −2 or above, the vacancy's holes can bond the anions around it in many ways. So further starting structures brought those anions together, or moved one towards the empty site. The most promising new structures, if any, were also relaxed in r²SCAN+rVV10, and count where it finds them clearly lower. A still lower one isn't ruled out.", "These further numbers aren't settled. A state at a charge of +4 isn't counted, since the whole cell rearranged. A state at a charge of −3 isn't counted, since a carrier might trap itself more deeply. If they are counted, then by r²SCAN+rVV10's own states, at +4, +3, +2, +1, 0, −1, −2, −3 and −4, (+4/+2) lies 0.42 eV above the valence-band top, the metastable (−3/−4) lies 0.70 eV below the conduction-band bottom and (0/−4) lies 0.42 eV below the conduction-band bottom. At a charge of −3 the search for a trapped hole found one that is bound by 1.09 eV, but only 20% of it lies on its leading atom. The distortion that traps the hole costs 0.22 eV, so that its light would peak at 0.49 eV.", "At a charge of +2 it has in effect become S on Zr's site beside a vacancy of S. No barrier to that change was calculated, so a plain vacancy may persist, with other levels. Only the nearest neighbours are listed, so longer bonds may be left out."]}, "run_times": {"this_property": ["Our DFT code, r²SCAN single point, 2 runs (20 atoms): 14 s (24 k-points) and 29 s (90 k-points) on 4 vCPUs (Intel Xeon 6975P-C).", "Our DFT code, r²SCAN single point with band energies, 4 runs (20 atoms): from 12 s (32 k-points, bands at 4 k-points) to 36 s (24 k-points, bands at 57 k-points) on 4 vCPUs, summing to 1.8 min.", "Our DFT code, HSE06 single point with band energies (20 atoms, 32 k-points, bands at 4 k-points): 2.2 min on 32 vCPUs (AMD EPYC).", "Our DFT code, r²SCAN DFPT Γ-point phonons, permittivity and Born charges with their ground state (20 atoms, 72 k-points, further k-points of its own for the field's response): 2.7 min on 16 vCPUs (AMD EPYC).", "pydefect, finite-size charge corrections, 73 runs: 2 to 6 s each on 4 vCPUs, summing to 3.1 min.", "Its runs, timed or not, include those on the perfect crystal, and any on an element, but not those behind its hull of competing phases."]}}